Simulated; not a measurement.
{"formula": "Cs2Ac2PuO6", "space_group": "C2/m", "property": "magnetic ground state among collinear orders", "method": {"name": "r²SCAN+U (U = 1 eV on Pu)", "program": "dft", "known_error": "Our tests don't give its error for the magnetic order of a compound of Np or Pu, and it can choose the wrong order, or give one to a crystal that really has none."}, "notes": ["The moments are spins alone, and a site's is that within a sphere whose radius is about 0.4 of its atom's shortest bond.", "A label such as O1 counts that element's sites, in the structure's order.", "The values with spin–orbit coupling rest on a further run, with no atom moved and the spins started along c. All the others leave it out. A small change in an actinide's spin doesn't show that the coupling matters little.", "The moments on plutonium are the spins alone, without the orbital moment, which opposes the spin and is usually as large or larger. The real moments on plutonium, and their order, may be quite different, or they may vanish.", "With spin–orbit coupling a gap in r²SCAN+U is usually too narrow, so it needn't be nearer the real one than the gap without."], "caution": "Some of these results are doubtful; see the notes after them.", "values": {"magnetic_order": "ferromagnetic", "kind_of_order_is_decided_in_this_method": false, "net_moment_μB_per_formula_unit": 4.0, "magnetisation_T": 0.18, "site_moments_μB": {"Pu": 3.57, "O1": -0.03}, "with_spin_orbit": {"sizes_of_spin_moments_μB": {"Pu": 3.41}, "net_spin_moment_μB_per_formula_unit": 3.86}, "without_it_on_the_same_k_points": {"sizes_of_spin_moments_μB": {"Pu": 3.57}, "net_spin_moment_μB_per_formula_unit": 4.0}, "list_of_orders": [{"order": "spins opposed in none of the Pu–Pu pairs at 6.51 Å and all at 7.27 Å", "energy_meV_per_magnetic_atom": 0.0}, {"order": "parallel spins", "energy_meV_per_magnetic_atom": 0}, {"order": "spins opposed in half of the Pu–Pu pairs at 6.51 Å and all at 7.27 Å", "energy_meV_per_magnetic_atom": 0.1}, {"order": "spins opposed in half of the Pu–Pu pairs at 6.51 Å and none at 7.27 Å", "energy_meV_per_magnetic_atom": 0.1}, {"order": "spins opposed in all of the Pu–Pu pairs at 6.51 Å and all at 7.27 Å", "energy_meV_per_magnetic_atom": 0.1}]}, "structure": {"cell": {"a": 6.56, "b": 11.247, "c": 7.275, "beta": 105.86}, "sites": [["Cs", "4g", 0, 0.1654, 0], ["Ac", "4h", 0, 0.3346, 0.5], ["Pu", "2c", 0, 0, 0.5], ["O", "4i", 0.2424, 0, 0.3372], ["O", "8j", 0.1982, 0.1573, 0.6573]], "relaxed_in": "r²SCAN+U (U = 1 eV on Pu)", "starting_structure": "a calculated one from the Alexandria database"}, "ground_state": {"method": "r²SCAN+U", "program": "dft", "energy_above_hull_meV_per_atom": 48}, "notes_on_the_results": {"notes": ["By their coarse meshes of k-points, the list's energies can be several meV off.", "The lowest orders that were compared lie within 1 meV per magnetic atom of each other, so in this method the crystal would order only below about 10 K, if at all, unless other pairs of spins couple more strongly.", "The magnetic order is undecided, since the lowest states are too close to rank with confidence. One of them has opposed spins and no net moment, and the values are for another.", "This is the lowest state found from six collinear starts. The list's distances and energies, per Pu, are from rougher runs with fewer k-points, on the structure relaxed from parallel spins. With the full k-points, and relaxed only where that promised a gain, the best other state lies within 0.1 meV per Pu of it. In the rougher runs, an opposed order at +0.1 meV per Pu has a gap in r²SCAN+U that is 0.16 eV wider than parallel spins'. The list leaves out further states, from +0.1 up.", "The electrons with a U may settle in several states, and this is the lowest that a search found in this cell."]}}